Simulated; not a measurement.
{"formula": "Ag2CdSnTe2Se2", "space_group": "Fmm2", "property": "point defect", "of": {"defect": "Se vacancy"}, "method": {"name": "r²SCAN+rVV10 supercell at one k-point, searched from several starting structures in PBEsol, corrected for its size, and set against HSE06's band edges", "program": "VASP 6.6.1, with our DFT code for the band edges and the permittivity, and pydefect 0.10.1 for the correction", "known_error": "Seven anion vacancies' levels were 0.6 eV from measured ones on average; formation energies were 0.5 eV off for Schottky and Frenkel pairs, nearly all in halides, and a like calculation of neutral oxygen vacancies was 0.8 eV off; those tests had no host whose gap r²SCAN closes."}, "notes": ["The remaining notes are on the crystal's structure and ground state.", "r²SCAN+rVV10 puts Cu's and Ag's filled d levels too high, so such a compound's gap is typically 0.6 to 1.1 eV too narrow, and can close."], "caution": "Some of these results are doubtful; see the notes after them.", "structure": {"cell": {"a": 8.651, "b": 8.917, "c": 12.577}, "sites": [["Ag", "8b", 0.25, 0.25, 0], ["Cd", "4a", 0, 0, 0.227], ["Sn", "4a", 0, 0, 0.733], ["Te", "8c", 0, 0.2483, 0.8635], ["Se", "8d", 0.2396, 0, 0.6099]], "relaxed_in": "r²SCAN+rVV10", "starting_structure": "a calculated one from the Open Quantum Materials Database"}, "values": {"host_band_gap_eV": 0.41, "stable_charges": [0], "further_charges_may_be_stable": true, "transition_levels": [], "formation_energy_with_fermi_level_at_valence_band_top_eV": {"0": 1.58}, "formation_energy_with_fermi_level_in_mid_gap_eV": 1.58, "growth_for_these_energies": {"favours_the_defect": "most", "chemical_potentials_from_elements_at_0_K_eV": {"Se": -0.31}, "in_equilibrium_with": ["the phases into which the crystal would decompose, in its place", "elemental Te", "solid Ag₂Te from the Materials Project", "solid SnSe₂ from the Materials Project", "solid AgSnTe₂ (structure by analogy)"]}}, "ground_state": {"method": "r²SCAN+rVV10", "program": "our DFT code", "energy_above_hull_meV_per_atom": 49, "magnetic_order": "none"}, "notes_on_the_results": {"notes": ["Charges from +2 to 0 were calculated, in a supercell of 48 atoms whose images lie 11.7 Å apart. There, at one mean-value k-point, away from Γ, VASP relaxed six defect structures with PBEsol, and then, with r²SCAN+rVV10, the best at each charge that the defect held. A relaxation stops, often at its first step in the second functional, once it is predicted to gain under 4 meV more in the first or 8 meV in the second, and that gain is counted. One that runs out of steps may have up to 50 meV left. The size correction (after Kumagai and Oba) uses a static permittivity taken as 11.0 to 12.8 by axis. In our DFT code's perturbation theory with r²SCAN a polar vibration is too near zero in frequency to fix the permittivity, and that vibration is taken as real and very soft. That functional gives this crystal next to no gap, so the permittivity is a rough one, from a coarse k-mesh that avoids the points of high symmetry.", "Aligned by the mean electrostatic potential, HSE06's valence-band top lies 0.27 eV below r²SCAN+rVV10's, and its conduction-band bottom 0.12 eV above r²SCAN+rVV10's, whose gap is 0.02 eV with the supercell's settings. Since its bands meet or nearly do, r²SCAN+rVV10's edges needn't be the same states as HSE06's, so whatever rests on them is rough. Spin–orbit coupling is left out, and may narrow that gap by up to a few tenths of an eV. Unless it is said below, a deep level stays put while those edges move, so its depth changes by that edge's shift.", "The defect is neutral at every Fermi level, with no level in the gap.", "At a charge of 0, its nearest Sn (at first 2.59 Å away) moves about 0.6 Å inwards, its 2 nearest Ag (at first 2.62 Å away) move about 0.75 Å outwards, and its nearest Cd (at first 2.69 Å away) moves about 0.9 Å outwards.", "These energies put the crystal 49 meV per atom above its competing phases of other formulas, so it is taken as level with them, which narrows the chemical potentials' range or fixes them.", "No run was made at a negative charge, since the search stops where PBEsol shows no level of the defect's own for more electrons, so such a state isn't ruled out."]}, "run_times": {"this_property": ["Our DFT code, r²SCAN single point, 2 runs (8 atoms): 10 s (45 k-points) and 53 s (400 k-points) on 4 vCPUs (AMD EPYC).", "Our DFT code, r²SCAN single point with band energies, 2 runs (8 atoms, 200 k-points): 23 s (bands at 161 k-points) and 35 s (bands at 504 k-points) on 16 vCPUs (AMD EPYC).", "Our DFT code, r²SCAN single point with band energies, 2 runs (8 atoms): 9 s (75 k-points, bands at 4 k-points) and 30 s (200 k-points, bands at 12 k-points) on 4 vCPUs.", "Our DFT code, HSE06 single point with band energies, 2 runs (8 atoms, 75 k-points, bands at 4 k-points): 94 s to 2.6 min each on 16 vCPUs (AMD EPYC).", "Our DFT code, HSE06 single point (8 atoms, 75 k-points): 74 s on 16 vCPUs (AMD EPYC).", "Our DFT code, r²SCAN DFPT permittivity and Born charges with their ground state (8 atoms, 32 k-points): 7.1 min on 4 vCPUs (Intel Xeon 6975P-C).", "Our DFT code, r²SCAN DFPT Γ-point phonons with their ground state (8 atoms, 32 k-points): 37 min on 4 vCPUs (Intel Xeon 6975P-C).", "pydefect, finite-size charge corrections, 3 runs: 2 s each on 4 vCPUs, summing to 6 s.", "Its runs, timed or not, include those on the perfect crystal, and any on an element, but not those behind its hull of competing phases."]}}